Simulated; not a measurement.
{"property": "hyperfine couplings of a paramagnetic defect, as ESR and ENDOR would see them", "host": "α-quartz SiO₂", "formula": "SiO2", "defect": "an interstitial O next to an interstitial O", "symbol": "O_i–O_i", "charge": 1, "spin_S": "1/2", "method": "Every coupling is calculated by DFT, and not measured, in the plane-wave PAW program VASP 6.6.1 (a patched build), with the tensors as in Szász, Hornos, Marsman and Gali (Phys. Rev. B 88, 075202). Each is under its method's name: the screened hybrid HSE06; DD-PBE0, an unscreened hybrid with a share of 1/ε∞ = 0.417 of exact exchange (with ε∞ from r²SCAN in our DFT code); the meta-GGA r²SCAN; or the GGA PBEsol. With less exact exchange a trapped carrier tends to spread further. The cell has 144 sites, on r²SCAN's lattice from our DFT code, with the Γ point alone, a cutoff of 400 eV and the PAW files O and Si_GW. The starting structure and the spin came from an earlier search over sites, shapes and spins, in r²SCAN and HSE06 in our DFT code. HSE06 relaxed it at that spin, aiming at forces under 0.05 eV/Å. Each method was then made self-consistent at that one structure and spin, from HSE06's orbitals. The contact term includes VASP's perturbative term for the core's polarisation at O, which VASP finds with a GGA's potential in every method. It leaves out the frozen core's polarisation at Si. The calculation is scalar-relativistic, with no spin–orbit coupling, and so has no g shift and no orbital term. It has no vibrations either. Nuclear spins, moments and abundances are from EasySpin's table, after Stone (IAEA INDC(NDS)-0658 and 0650).", "lab_check": "For nuclei other than transition-metal guests' own, the method passed its check against 73 measured couplings of 45 centres: HSE06's median error in a coupling's size was 7%, with 65 within 30%. DD-PBE0's was 7%, r²SCAN's 10% and PBEsol's 19%. HSE06's median error in 16 measured quadrupole couplings' sizes was 8%, and 58 of 71 centres had the point group of their source's model. Signs weren't checked, and many of the measured values were read from abstracts or from others' tables. Another 8 measured centres have no finished calculation.", "known_error": "In tests in HSE06 on a few centres, the largest coupling of the atom with the most spin changed by up to 7% in a cell twice as large (5 centres, in SiC, AlN, Si₃N₄ and HfO₂), by up to 3% with a higher cutoff and finer grids (9 centres), and by under 1% when relaxed further (10). In the first two of those tests, weaker couplings changed by up to 11% and 6%. All of those were at the Γ point. For five more centres in smaller cells of InGaZnO₄, In₂O₃ and ZnO, three of them at a mean-value point, the higher cutoff and finer grids changed none by over 4%. In narrower gaps the spin reaches further, and the errors are larger: for Se⁺ in Si, in PBEsol, 512 sites on a mesh changed the nearest Si's coupling by about 20%, and a weaker one by over a factor of two. Each PAW file was tested on a few small radicals or free ions, against all-electron X2C in PySCF in the same functional, with the coupling's operator by our own code. Each isotope below has VASP's error in a for the worst test with s-like spin, and for the worst with pure p or d spin, whose a comes from polarisation alone, where there was such a test. Those errors are percentages of the all-electron HSE06 value, and a positive one lies on the side away from zero. With p or d spin, much of r²SCAN's and PBEsol's difference from HSE06 in a is this error in the core's treatment, so b and the atoms' spins compare the functionals more fairly. The field gradients weren't tested in that way. Quadrupole couplings of B, Zn, Ga, Ge and In may be somewhat off. Searching 61 defects again, with three times the random moves, found a lower state at 7 of their 183 stable charges (4%).", "definitions": "Couplings are for H = S·A·I, with the state's whole spin S, and include the sign of the isotope's magnetic moment. The isotropic part a is the contact term. The axial part b is half of the dipolar principal value of largest size, so an axial tensor has a + 2b along its axis and a − b across it. At g = 2, 28.0 MHz splits a line by 1 mT. Vzz is the electric field gradient's principal value of largest size, and η is |Vxx − Vyy|/|Vzz|. In the methods other than HSE06, b and Vzz are from the principal values whose axes lie nearest to HSE06's. An atom's spin is the net spin, in electrons, of all the space that is nearer to it than to any other atom, so a vacancy's is shared among its neighbours. The parts by angular momentum are those within its PAW sphere, which misses much of a diffuse orbital and can take in some of a neighbour's. Places are in Å from the defect's middle. They and the axes are in the Cartesian frame of the primitive cell below. A small v is a vacancy.", "structure_in_HSE06": {"in_words": "One O lies between the sites, with 1 O at 1.16 Å. One O lies between the sites, with 1 O at 1.16 Å. Those two atoms are 1.16 Å apart.", "atoms_as_element_x_y_z_spin": ["O 0.23 0.13 -0.52 0.51", "O -0.23 -0.13 0.52 0.51", "O 2.19 0.70 -0.11 -0.02", "O -1.70 -1.55 0.11 -0.02"]}, "spin_on_all_atoms_by_element": {"HSE06": {"O": 1.0, "Si": 0.0}, "DD-PBE0": {"O": 1.0, "Si": 0.0}, "r²SCAN": {"O": 0.99, "Si": 0.01}, "PBEsol": {"O": 0.99, "Si": 0.01}}, "isotopes": {"¹⁷O": {"I": "5/2", "γ/2π_MHz/T": -5.774, "Q_barn": -0.0256, "natural_abundance_percent": 0.038, "tests_on_radicals": {"with s-like spin": {"all_electron_a_in_HSE06_MHz": -275, "VASP's_error_percent": {"HSE06": 3, "r²SCAN": 15, "PBEsol": 6}}, "with pure p spin": {"all_electron_a_in_HSE06_MHz": -58.8, "VASP's_error_percent": {"HSE06": 5, "r²SCAN": 69, "PBEsol": 19}}, "VASP's_error_in_b_in_HSE06_percent": 2}}, "²⁹Si": {"I": "1/2", "γ/2π_MHz/T": -8.465, "natural_abundance_percent": 4.6832, "tests_on_radicals": {"with s-like spin": {"all_electron_a_in_HSE06_MHz": -416, "VASP's_error_percent": {"HSE06": 1, "r²SCAN": -5, "PBEsol": 2}}, "with pure p spin": {"all_electron_a_in_HSE06_MHz": -145, "VASP's_error_percent": {"HSE06": 3, "r²SCAN": -15, "PBEsol": 8}}, "VASP's_error_in_b_in_HSE06_percent": -1}}}, "about_the_shells": "No symmetry was imposed on the runs. The approximate point group has those of the crystal's operations that keep the nearby atoms within 0.07 Å (0.2 Å in a flexible network, if its bonds match), and the main spins and their couplings within 15%, in HSE06 or on a mesh if one was run. Spins and tensors are averaged over it, since the supercell and its k-point often have less symmetry than the defect. Where they split like nuclei by more than that, the group found is too low. A shell is the nuclei of one element that lie about as far from the defect's middle and whose principal values match within about 5% of the largest, by symmetry or by chance. Its values are their mean, and its place, neighbours and axis are those of one of them. Only the defect's own atoms, those with the most spin and the most strongly coupled are given, and none that lies nearly as close to the defect's image in the next cell. The values are for one frozen structure, whose spin can be gathered on fewer atoms than ESR finds. A real centre that hops or tunnels between like distortions shows their average, and one on another of the host's sites may differ.", "approximate_point_group": "C2", "shells": [{"nucleus": "¹⁷O", "count": 2, "role": "the defect's own and the one with the most spin in HSE06", "place_Å": "0.23 0.13 -0.52", "neighbours": "1 O at 1.16 Å", "spin_on_each_atom": {"HSE06": 0.507, "DD-PBE0": 0.51, "r²SCAN": 0.51, "PBEsol": 0.485}, "spin_in_its_sphere_in_HSE06": {"s": 0.007, "p": 0.429}, "isotropic_a_MHz": {"HSE06": -37.1, "DD-PBE0": -53.5, "r²SCAN": -52.9}, "core's_part_of_a_in_HSE06_MHz": 82.2, "axial_b_MHz": {"HSE06": -91.3, "DD-PBE0": -95.7, "r²SCAN": -88.2, "PBEsol": -83.3}, "principal_values_in_HSE06_MHz": [-220, 64.2, 44.2], "axis_of_b_in_HSE06": "-0.56 0.83 -0.03", "quadrupole_coupling_eQVzz/h_MHz": {"HSE06": 9.19, "DD-PBE0": 9.88, "r²SCAN": 8.61, "PBEsol": 8.32}, "η_in_HSE06": 0.19}, {"nucleus": "¹⁷O", "count": 2, "place_Å": "1.88 -1.62 -1.43", "from_the_nearest_atom_with_the_most_spin_Å": 2.57, "neighbours": "2 Si at 1.62 to 1.63 Å", "spin_on_each_atom": {"HSE06": 0.012, "DD-PBE0": 0.009, "r²SCAN": 0.015, "PBEsol": 0.019}, "spin_in_its_sphere_in_HSE06": {"s": 0.001, "p": 0.01}, "isotropic_a_MHz": {"HSE06": -6.94, "DD-PBE0": -6.26, "r²SCAN": -8.89, "PBEsol": -8.43}, "core's_part_of_a_in_HSE06_MHz": 1.57, "axial_b_MHz": {"HSE06": -2.4, "DD-PBE0": -2.05, "r²SCAN": -2.88, "PBEsol": -3.3}, "principal_values_in_HSE06_MHz": [-11.8, -4.58, -4.5], "axis_of_b_in_HSE06": "0.79 -0.55 -0.26", "quadrupole_coupling_eQVzz/h_MHz": {"HSE06": -5.63, "DD-PBE0": -5.73, "r²SCAN": -5.37, "PBEsol": -5.3}, "η_in_HSE06": 0.26}, {"nucleus": "¹⁷O", "count": 2, "place_Å": "2.19 0.70 -0.11", "from_the_nearest_atom_with_the_most_spin_Å": 2.08, "neighbours": "2 Si at 1.64 Å", "spin_on_each_atom": {"HSE06": -0.019, "DD-PBE0": -0.02, "r²SCAN": -0.021, "PBEsol": -0.012}, "spin_in_its_sphere_in_HSE06": {"p": -0.018}, "isotropic_a_MHz": {"HSE06": 2.12, "DD-PBE0": 3.42, "r²SCAN": 2.27, "PBEsol": 0.45}, "core's_part_of_a_in_HSE06_MHz": -2.83, "axial_b_MHz": {"HSE06": 3.15, "DD-PBE0": 3.36, "r²SCAN": 3.32, "PBEsol": 1.99}, "principal_values_in_HSE06_MHz": [8.43, -1.6, -0.46], "axis_of_b_in_HSE06": "0.97 0.01 0.26", "quadrupole_coupling_eQVzz/h_MHz": {"HSE06": -5.1, "DD-PBE0": -5.25, "r²SCAN": -4.85, "PBEsol": -4.84}, "η_in_HSE06": 0.91}, {"nucleus": "²⁹Si", "count": 2, "place_Å": "-2.58 -0.67 -0.95", "from_the_nearest_atom_with_the_most_spin_Å": 2.82, "neighbours": "4 O at 1.59 to 1.64 Å", "spin_on_each_atom": {"HSE06": 0.002, "DD-PBE0": 0.002, "r²SCAN": 0.002, "PBEsol": 0.002}, "spin_in_its_sphere_in_HSE06": {"p": 0.001, "d": 0.001}, "isotropic_a_MHz": {"HSE06": -1.28, "DD-PBE0": -1.27, "r²SCAN": -1.66, "PBEsol": -1.11}, "axial_b_MHz": {"HSE06": -0.63, "DD-PBE0": -0.64, "r²SCAN": -0.62, "PBEsol": -0.59}, "principal_values_in_HSE06_MHz": [-2.54, -0.69, -0.62], "axis_of_b_in_HSE06": "0.90 0.29 0.33"}, {"nucleus": "²⁹Si", "count": 2, "place_Å": "2.96 -0.56 -0.85", "from_the_nearest_atom_with_the_most_spin_Å": 2.83, "neighbours": "4 O at 1.59 to 1.64 Å", "spin_on_each_atom": {"HSE06": 0.0, "DD-PBE0": 0.0, "r²SCAN": 0.0, "PBEsol": 0.0}, "isotropic_a_MHz": {"HSE06": -0.78, "DD-PBE0": -0.97, "r²SCAN": -0.78, "PBEsol": -0.23}, "axial_b_MHz": {"HSE06": -0.6, "DD-PBE0": -0.6, "r²SCAN": -0.61, "PBEsol": -0.58}, "principal_values_in_HSE06_MHz": [-1.98, -0.22, -0.14], "axis_of_b_in_HSE06": "0.95 -0.20 -0.22"}, {"nucleus": "²⁹Si", "count": 2, "place_Å": "-0.92 1.41 -2.66", "from_the_nearest_atom_with_the_most_spin_Å": 2.75, "neighbours": "4 O at 1.60 to 1.64 Å", "spin_on_each_atom": {"HSE06": 0.0, "DD-PBE0": 0.0, "r²SCAN": 0.0, "PBEsol": 0.0}, "isotropic_a_MHz": {"HSE06": -0.47, "DD-PBE0": -0.49, "r²SCAN": -0.58, "PBEsol": -0.25}, "axial_b_MHz": {"HSE06": -0.53, "DD-PBE0": -0.53, "r²SCAN": -0.54, "PBEsol": -0.53}, "principal_values_in_HSE06_MHz": [-1.53, 0.08, 0.04], "axis_of_b_in_HSE06": "0.33 -0.43 0.84"}, {"nucleus": "²⁹Si", "count": 2, "place_Å": "-3.30 1.69 0.94", "from_the_nearest_atom_with_the_most_spin_Å": 3.59, "neighbours": "4 O at 1.60 to 1.62 Å", "spin_on_each_atom": {"HSE06": 0.0, "DD-PBE0": 0.0, "r²SCAN": 0.0, "PBEsol": 0.0}, "isotropic_a_MHz": {"HSE06": 0.28, "DD-PBE0": 0.28, "r²SCAN": 0.39, "PBEsol": 0.36}, "axial_b_MHz": {"HSE06": -0.3, "DD-PBE0": -0.3, "r²SCAN": -0.31, "PBEsol": -0.31}, "principal_values_in_HSE06_MHz": [0.61, 0.56, -0.32], "axis_of_b_in_HSE06": "0.86 -0.46 -0.23"}], "agreement_between_methods": {"about": "Each is against HSE06. The overlap is 1 − Σ|s − s′|/Σ(|s| + |s′|) over all atoms, and is 1 where their spins are the same. The counts and the mean are over the shells above that have a principal value of 5 MHz or more in HSE06, and the mean is of the changes' sizes, in the principal value whose axis lies nearest to that of HSE06's largest.", "DD-PBE0": {"overlap_of_the_atoms'_spins": 0.99, "shells_with_the_same_sign_of_a": "3 of 3", "same_strongest_shell": true, "mean_change_in_the_largest_principal_value_percent": 15}, "r²SCAN": {"overlap_of_the_atoms'_spins": 0.98, "shells_with_the_same_sign_of_a": "3 of 3", "same_strongest_shell": true, "mean_change_in_the_largest_principal_value_percent": 12}, "PBEsol": {"overlap_of_the_atoms'_spins": 0.96, "shells_with_the_same_sign_of_a": "3 of 3", "same_strongest_shell": true, "mean_change_in_the_largest_principal_value_percent": 31}}, "host_crystal": {"space_group": "P3_221", "primitive_cell_Å": ["4.9192 0.0000 0.0000", "-2.4596 4.2602 0.0000", "0.0000 0.0000 5.4160"], "supercell_matrix": [[-2, 1, 0], [-2, -3, 0], [2, 1, 2]], "nearest_image_Å": 13}, "run_times": ["a rough start in PBEsol or PBEsol+U, an HSE06 relaxation, and the couplings in HSE06 and then in the three other methods, in VASP (146 atoms): 7,007 s on 16 vCPUs (Intel Xeon)."]}